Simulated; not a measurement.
{"material": "amorphous SiO₂/largely crystalline HfO₂ with an oxide layer of 75% P and 25% In", "family": "dipole layers between amorphous silica and largely crystalline hafnia", "design": {"dopant": "P", "codopant": "In", "share": 25}, "added_cations_1e14_per_cm2": {"In": 1.81, "P": 5.44}, "method": "Learned potentials made this structure. NEP89 quenched the two films, and PET-MAD relaxed them, and then, with every mass set to 25 u, melted the middle of the stack at 5000 K, held it at 3200 K for 4.5 ps, cooled it to 1400 K in 9 ps and then to 100 K, and relaxed it. r²SCAN at 500 eV (PAW, Γ point, dipole correction) then relaxed it for up to 12 steps, towards 0.12 eV/Å. Atoms tagged 0 stayed where the potentials put them, and those tagged 2 moved as one body. The undoped stacks' and crystalline oxides' values were calculated beforehand in the DFT code, with the same PAW files. A threshold shift is the vacuum step of a blank, which is the same stack with a layer of HfO₂, less this stack's. In trials with P alone, no chain of bonds joined the silica to the hafnia in 3 of 16 cells. The shift of such a cell is that of two separate faces with the oxide between them, and not of a bonded gate stack.", "check_against_measurements": "This method missed its check: for six elements, differences between mean shifts were 0.32 V off, where 0.25 was allowed and predicting no change gives 0.44. That supports a large change's direction, and not its size. The other quantities are unchecked. No measured shift was compared for In. No measured shift was compared for P.", "limits": "There is no silicon channel, gate metal or fixed charge, and the layer was put at the interface by hand. The potentials have no explicit long-range electrostatics. PET-MAD's energies favour large dipoles more than r²SCAN's do, so it probably exaggerates differences between layers. The slab's free faces can set its gap. The melt's height is fixed by an assumed volume for each oxide, which the added thickness mostly repeats.", "note": "This is one small glass. Its step scatters from glass to glass by 0.6 to 1.2 V, depending on the layer, so only the mean of many is a prediction. A state's shares are as the DFT code divides it among the atoms, and another division would give other shares.", "zero_of_the_shifts": "The blank only adds HfO₂ to HfO₂, which should shift nothing, yet its vacuum step lies 0.26 ± 0.05 V from that of the stack with no layer, for an unknown cause. So the zero of these shifts is unsure by about that much, and those from the blank were mostly more negative than the measured ones.", "threshold_shift_of_all_cells_V": {"mean": -0.354, "standard_error": 0.098, "cells": 124, "mean_from_the_stack_with_no_layer": -0.081}, "r2SCAN": {"vacuum_step_hafnia_less_silica_eV": -1.466, "slab_gap_eV": 3.91, "highest_filled_state_shares": {"O": 0.95, "Si": 0.0, "Hf": 0.05, "P": 0.0, "In": 0.0}, "lowest_empty_state_shares": {"O": 0.52, "Si": 0.02, "Hf": 0.1, "P": 0.04, "In": 0.32}, "threshold_shift_V": -0.534, "largest_force_left_eV_per_angstrom": 0.094, "dopants": {"In": {"effective_coordination_number": 4.75, "oxygen_bond_angstrom": 2.139, "share_of_its_oxygens_on_Si": 0.08, "share_of_its_oxygens_on_Hf": 0.67}, "P": {"effective_coordination_number": 3.87, "oxygen_bond_angstrom": 1.539, "share_of_its_oxygens_on_Si": 0.0, "share_of_its_oxygens_on_Hf": 0.73}}, "Si_O_Si_bridges": 48, "oxygens_on_one_Si": 0, "O_O_bonds": 0}, "HSE06_on_that_structure": {"vacuum_step_hafnia_less_silica_eV": -1.574, "slab_gap_eV": 5.016}, "structure_from_the_learned_potentials": {"cell_angstrom": [10.5, 10.5, 30.0], "elements": "O O O O Si O O Si O O O Si O O Si O O Si O O O O O O O O O O Si O Si O Si O O Si O Si O O O O Si O Si O O Si O O Si Si Si O O Si O O O O O Si Si O Si Si O Si Si Si O O O O O O O O O O O Hf Hf O Hf Hf O O O O O O O O O O O O O Hf O Hf O Hf O O O Hf O O O O Hf O O O O O Hf O Hf O Hf Hf Hf Hf Hf Hf Hf Hf O O O Hf Hf O O Hf O O O Hf O Hf P O O O O O O O In O O P O O O O P In P P O P O O O O", "tags": "10111101010011110011001101001001100010001001010101010111000000010100100111211111222121211122212122222212121112221111221211211111212212222222111211111111111111111111111111", "positions_angstrom": [[1.328, 1.926, 9.878], [8.316, 8.392, 5.387], [4.787, 3.986, 11.681], [1.281, 0.354, 11.994], [1.454, 1.889, 11.512], [8.796, 4.707, 12.138], [6.318, 6.711, 5.208], [4.44, 2.395, 11.473], [1.421, 1.264, 5.462], [6.627, 0.608, 10.052], [6.534, 1.057, 5.887], [5.37, 5.598, 5.9], [4.531, 9.432, 10.295], [4.393, 5.073, 9.455], [8.547, 8.859, 11.458], [0.249, 2.852, 12.032], [9.181, 1.003, 5.528], [1.27, 0.757, 8.759], [7.751, 10.116, 12.151], [8.221, 2.141, 11.63], [0.269, 9.429, 5.663], [5.67, 9.144, 5.695], [8.102, 7.421, 12.083], [3.309, 7.443, 9.069], [2.613, 5.385, 7.503], [6.663, 5.576, 10.876], [7.86, 4.992, 8.064], [8.038, 2.604, 7.245], [5.07, 5.391, 10.891], [3.978, 0.631, 5.663], [2.709, 4.539, 6.119], [9.099, 6.17, 10.008], [3.665, 8.059, 10.542], [3.137, 3.019, 6.416], [5.168, 0.045, 7.96], [8.206, 8.943, 8.287], [1.153, 9.859, 9.557], [0.126, 0.5, 6.046], [1.202, 4.577, 5.527], [2.591, 0.856, 7.832], [2.921, 2.343, 12.068], [9.595, 8.329, 7.708], [6.825, 8.054, 5.97], [4.427, 6.841, 11.352], [2.78, 1.459, 6.331], [4.317, 1.634, 10.024], [8.992, 4.563, 5.725], [8.157, 5.988, 11.338], [10.44, 6.802, 5.734], [5.7, 1.617, 12.228], [10.389, 5.257, 6.207], [1.092, 9.486, 11.146], [3.793, 6.082, 8.344], [10.158, 8.9, 11.548], [9.434, 3.619, 9.825], [7.09, 0.992, 11.56], [3.939, 5.173, 5.231], [8.042, 10.459, 7.722], [7.034, 8.044, 7.598], [0.086, 0.824, 7.658], [4.993, 6.322, 7.301], [9.786, 8.22, 6.093], [7.77, 4.099, 6.715], [8.149, 8.878, 9.878], [9.235, 4.966, 8.934], [5.12, 0.273, 9.549], [6.305, 4.276, 6.056], [5.329, 0.082, 6.337], [9.308, 3.323, 11.427], [7.97, 1.132, 6.61], [10.423, 5.112, 7.842], [2.316, 8.439, 11.367], [6.674, 3.509, 19.739], [9.98, 5.694, 18.918], [5.74, 7.114, 24.738], [0.076, 9.98, 16.77], [4.639, 3.487, 21.266], [8.104, 7.076, 17.567], [9.195, 0.964, 15.51], [4.985, 9.123, 18.711], [8.503, 1.862, 22.975], [1.783, 8.859, 24.364], [4.369, 0.11, 23.265], [8.027, 1.437, 18.1], [9.616, 3.612, 23.264], [6.598, 2.834, 17.836], [5.781, 5.357, 22.782], [4.007, 4.764, 19.089], [2.036, 0.17, 20.358], [9.746, 7.193, 21.18], [8.182, 7.108, 24.79], [2.93, 0.11, 24.788], [3.254, 5.361, 22.976], [10.477, 1.616, 18.967], [0.489, 7.112, 24.736], [1.849, 3.916, 20.551], [5.74, 3.61, 24.739], [0.532, 8.858, 22.779], [2.93, 3.61, 24.792], [1.782, 5.36, 24.364], [8.181, 0.109, 24.788], [7.035, 8.859, 24.365], [1.994, 9.173, 18.189], [1.783, 1.858, 24.364], [4.762, 7.192, 21.09], [0.531, 5.361, 22.778], [9.934, 3.56, 21.166], [3.598, 0.228, 18.921], [7.042, 6.183, 20.168], [3.253, 1.861, 22.975], [8.505, 8.859, 22.975], [8.502, 5.361, 22.974], [5.365, 5.274, 20.596], [5.928, 6.957, 16.098], [4.398, 3.293, 17.168], [7.445, 8.824, 19.312], [8.181, 3.612, 24.791], [5.781, 1.852, 22.782], [5.813, 9.003, 20.62], [0.53, 1.851, 22.78], [5.895, 1.909, 20.724], [1.734, 7.149, 20.552], [7.033, 1.858, 24.366], [0.644, 5.443, 20.653], [8.587, 7.09, 19.54], [9.472, 5.736, 16.843], [0.892, 2.192, 20.659], [6.542, 8.513, 17.264], [4.368, 3.611, 23.268], [9.802, 2.051, 17.139], [2.93, 7.11, 24.789], [5.781, 8.858, 22.781], [6.018, 1.681, 16.168], [9.619, 0.111, 23.263], [7.033, 5.36, 24.366], [3.253, 8.86, 22.974], [0.49, 3.612, 24.734], [4.368, 7.112, 23.265], [5.74, 0.111, 24.737], [0.489, 0.11, 24.736], [2.194, 4.402, 17.463], [0.981, 8.97, 20.739], [7.084, 0.276, 20.89], [9.619, 7.111, 23.262], [3.376, 3.662, 18.247], [5.745, 4.853, 14.655], [0.391, 7.482, 16.985], [9.995, 10.493, 21.167], [9.484, 9.053, 14.559], [4.285, 1.179, 14.592], [5.311, 1.45, 18.873], [5.576, 9.716, 15.831], [8.707, 0.18, 19.59], [2.714, 4.08, 14.949], [1.032, 2.634, 16.176], [1.619, 4.025, 15.986], [0.568, 5.074, 15.725], [3.784, 0.515, 16.921], [8.022, 5.712, 15.353], [6.479, 4.721, 17.047], [0.621, 8.789, 17.677], [4.581, 3.206, 14.996], [6.55, 5.572, 15.768], [4.91, 0.586, 15.877], [2.837, 2.358, 18.871], [9.254, 9.938, 15.689], [4.548, 0.083, 20.98], [8.119, 9.558, 16.667], [10.193, 8.851, 18.994], [8.927, 3.776, 17.15]]}, "structure_after_r2SCAN": {"cell_angstrom": [10.5, 10.5, 30.0], "elements": "O O O O Si O O Si O O O Si O O Si O O Si O O O O O O O O O O Si O Si O Si O O Si O Si O O O O Si O Si O O Si O O Si Si Si O O Si O O O O O Si Si O Si Si O Si Si Si O O O O O O O O O O O Hf Hf O Hf Hf O O O O O O O O O O O O O Hf O Hf O Hf O O O Hf O O O O Hf O O O O O Hf O Hf O Hf Hf Hf Hf Hf Hf Hf Hf O O O Hf Hf O O Hf O O O Hf O Hf P O O O O O O O In O O P O O O O P In P P O P O O O O", "tags": "10111101010011110011001101001001100010001001010101010111000000010100100111211111222121211122212122222212121112221111221211211111212212222222111211111111111111111111111111", "positions_angstrom": [[1.373, 1.92, 9.897], [8.316, 8.392, 5.387], [4.762, 3.945, 11.607], [1.26, 0.336, 11.987], [1.431, 1.869, 11.528], [8.792, 4.71, 12.134], [6.318, 6.711, 5.208], [4.438, 2.365, 11.501], [1.421, 1.264, 5.462], [6.589, 0.63, 10.074], [6.534, 1.057, 5.887], [5.37, 5.598, 5.9], [4.532, 9.403, 10.294], [4.392, 5.059, 9.429], [8.52, 8.849, 11.458], [0.218, 2.823, 12.02], [9.181, 1.003, 5.528], [1.27, 0.757, 8.759], [7.738, 10.113, 12.149], [8.169, 2.154, 11.636], [0.269, 9.429, 5.663], [5.67, 9.144, 5.695], [8.047, 7.407, 12.022], [3.302, 7.436, 9.07], [2.613, 5.385, 7.503], [6.658, 5.525, 10.849], [7.86, 4.992, 8.064], [8.038, 2.604, 7.245], [5.064, 5.363, 10.864], [3.978, 0.631, 5.663], [2.709, 4.539, 6.119], [9.099, 6.169, 10.002], [3.66, 8.038, 10.545], [3.137, 3.019, 6.416], [5.168, 0.045, 7.96], [8.206, 8.943, 8.287], [1.124, 9.864, 9.562], [0.126, 0.5, 6.046], [1.202, 4.577, 5.527], [2.591, 0.856, 7.832], [2.916, 2.298, 12.205], [9.595, 8.329, 7.708], [6.825, 8.054, 5.97], [4.427, 6.813, 11.337], [2.78, 1.459, 6.331], [4.25, 1.581, 10.076], [8.992, 4.563, 5.725], [8.14, 5.971, 11.315], [10.44, 6.802, 5.734], [5.649, 1.555, 12.284], [10.389, 5.257, 6.207], [1.073, 9.462, 11.144], [3.793, 6.082, 8.344], [10.137, 8.892, 11.582], [9.419, 3.616, 9.827], [7.057, 0.984, 11.589], [3.939, 5.173, 5.231], [8.042, 10.459, 7.722], [7.034, 8.044, 7.598], [0.086, 0.824, 7.658], [4.993, 6.322, 7.301], [9.786, 8.22, 6.093], [7.77, 4.099, 6.715], [8.155, 8.905, 9.874], [9.235, 4.966, 8.934], [5.098, 0.255, 9.556], [6.305, 4.276, 6.056], [5.329, 0.082, 6.337], [9.274, 3.318, 11.426], [7.97, 1.132, 6.61], [10.423, 5.112, 7.842], [2.303, 8.422, 11.357], [5.335, 2.65, 19.617], [8.739, 4.997, 18.783], [4.425, 6.37, 24.634], [-1.319, 9.304, 16.723], [3.302, 2.742, 21.158], [6.848, 6.334, 17.424], [7.836, 0.256, 15.387], [3.64, 8.356, 18.602], [7.188, 1.119, 22.872], [0.468, 8.116, 24.26], [3.054, -0.633, 23.161], [6.765, 0.73, 17.947], [8.302, 2.869, 23.161], [5.192, 1.941, 17.722], [4.466, 4.614, 22.678], [2.749, 3.96, 18.893], [0.702, -0.587, 20.246], [8.407, 6.448, 21.068], [6.867, 6.365, 24.686], [1.615, -0.634, 24.685], [1.939, 4.617, 22.872], [9.188, 0.878, 18.86], [-0.826, 6.369, 24.632], [0.531, 3.172, 20.397], [4.425, 2.866, 24.636], [-0.783, 8.115, 22.675], [1.616, 2.866, 24.688], [0.467, 4.616, 24.26], [6.866, -0.634, 24.684], [5.72, 8.116, 24.261], [0.663, 8.486, 18.031], [0.468, 1.114, 24.26], [3.484, 6.421, 20.968], [-0.784, 4.617, 22.674], [8.624, 2.827, 21.056], [2.232, -0.554, 18.758], [5.754, 5.304, 19.982], [1.938, 1.118, 22.872], [7.19, 8.116, 22.871], [7.187, 4.618, 22.87], [4.044, 4.502, 20.459], [4.636, 6.04, 16.07], [3.109, 2.5, 16.944], [6.105, 8.023, 19.211], [6.866, 2.868, 24.688], [4.466, 1.108, 22.678], [4.472, 8.257, 20.498], [-0.785, 1.108, 22.676], [4.512, 1.129, 20.622], [0.419, 6.421, 20.463], [5.718, 1.115, 24.262], [-0.657, 4.706, 20.534], [7.275, 6.294, 19.405], [8.269, 5.037, 16.668], [-0.438, 1.46, 20.554], [5.213, 7.679, 17.142], [3.053, 2.868, 23.164], [8.58, 1.312, 17.006], [1.616, 6.366, 24.686], [4.466, 8.114, 22.678], [4.701, 0.75, 16.057], [8.304, -0.632, 23.159], [5.718, 4.616, 24.262], [1.938, 8.117, 22.871], [-0.825, 2.868, 24.63], [3.054, 6.368, 23.161], [4.426, -0.632, 24.634], [-0.826, -0.633, 24.632], [0.932, 3.65, 17.255], [-0.364, 8.226, 20.647], [5.751, -0.473, 20.741], [8.304, 6.367, 23.159], [2.096, 2.885, 18.029], [4.502, 3.959, 14.595], [-0.889, 6.801, 16.83], [8.65, 9.753, 21.056], [8.217, 8.333, 14.511], [3.046, 0.259, 14.391], [3.948, 0.633, 18.75], [4.181, 8.794, 15.718], [7.381, -0.562, 19.451], [1.465, 3.303, 14.748], [-0.236, 1.893, 15.95], [0.359, 3.285, 15.774], [-0.641, 4.384, 15.508], [2.432, -0.299, 16.746], [6.758, 4.924, 15.222], [5.359, 3.809, 16.945], [-0.716, 8.091, 17.561], [3.265, 2.32, 14.702], [5.31, 4.689, 15.686], [3.585, -0.3, 15.729], [1.532, 1.602, 18.667], [7.894, 9.24, 15.6], [3.209, -0.677, 20.887], [6.729, 8.827, 16.528], [8.875, 8.098, 18.883], [7.953, 3.1, 17.005]]}, "run_times": ["melt and quench of 2 cells with the learned potential PET-MAD, 64 runs (170 atoms): 2,141 to 4,055 s each on 4 vCPUs (AMD EPYC, Intel Xeon).", "r²SCAN relaxation, 128 runs (170 atoms): 120 to 1,456 s each on 16 vCPUs (AMD EPYC, Intel Xeon).", "HSE06 single point, 4 runs (170 atoms): 403 to 1,291 s each on 16 vCPUs (AMD EPYC, Intel Xeon)."]}